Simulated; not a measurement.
{"material": "amorphous SiO₂/largely crystalline HfO₂ with an oxide layer of 75% Ga and 25% Sn", "family": "dipole layers between amorphous silica and largely crystalline hafnia", "design": {"dopant": "Ga", "codopant": "Sn", "share": 25}, "added_cations_1e14_per_cm2": {"Ga": 5.44, "Sn": 1.81}, "method": "Learned potentials made this structure. NEP89 quenched the two films, and PET-MAD relaxed them, and then, with every mass set to 25 u, melted the middle of the stack at 5000 K, held it at 3200 K for 4.5 ps, cooled it to 1400 K in 9 ps and then to 100 K, and relaxed it. r²SCAN at 500 eV (PAW, Γ point, dipole correction) then relaxed it for up to 12 steps, towards 0.12 eV/Å. Atoms tagged 0 stayed where the potentials put them, and those tagged 2 moved as one body. The undoped stacks' and crystalline oxides' values were calculated beforehand in the DFT code, with the same PAW files. A threshold shift is the vacuum step of a blank, which is the same stack with a layer of HfO₂, less this stack's.", "check_against_measurements": "This method missed its check: for six elements, differences between mean shifts were 0.32 V off, where 0.25 was allowed and predicting no change gives 0.44. That supports a large change's direction, and not its size. The other quantities are unchecked. No measured shift was compared for Ga. No measured shift was compared for Sn.", "limits": "There is no silicon channel, gate metal or fixed charge, and the layer was put at the interface by hand. The potentials have no explicit long-range electrostatics. PET-MAD's energies favour large dipoles more than r²SCAN's do, so it probably exaggerates differences between layers. The slab's free faces can set its gap. The melt's height is fixed by an assumed volume for each oxide, which the added thickness mostly repeats.", "note": "This is one small glass. Its step scatters from glass to glass by 0.6 to 1.2 V, depending on the layer, so only the mean of many is a prediction. A state's shares are as the DFT code divides it among the atoms, and another division would give other shares.", "zero_of_the_shifts": "The blank only adds HfO₂ to HfO₂, which should shift nothing, yet its vacuum step lies 0.26 ± 0.05 V from that of the stack with no layer, for an unknown cause. So the zero of these shifts is unsure by about that much, and those from the blank were mostly more negative than the measured ones.", "threshold_shift_of_all_cells_V": {"mean": 0.078, "standard_error": 0.067, "cells": 119, "mean_from_the_stack_with_no_layer": 0.344}, "r2SCAN": {"vacuum_step_hafnia_less_silica_eV": -1.945, "slab_gap_eV": 3.267, "highest_filled_state_shares": {"O": 0.95, "Si": 0.01, "Hf": 0.04, "Ga": 0.0, "Sn": 0.0}, "lowest_empty_state_shares": {"O": 0.55, "Si": 0.05, "Hf": 0.01, "Ga": 0.11, "Sn": 0.29}, "threshold_shift_V": 0.001, "largest_force_left_eV_per_angstrom": 0.07, "dopants": {"Ga": {"effective_coordination_number": 4.01, "oxygen_bond_angstrom": 1.869, "share_of_its_oxygens_on_Si": 0.52, "share_of_its_oxygens_on_Hf": 0.57}, "Sn": {"effective_coordination_number": 4.32, "oxygen_bond_angstrom": 1.967, "share_of_its_oxygens_on_Si": 0.78, "share_of_its_oxygens_on_Hf": 0.11}}, "Si_O_Si_bridges": 36, "oxygens_on_one_Si": 26, "O_O_bonds": 0}, "structure_from_the_learned_potentials": {"cell_angstrom": [10.5, 10.5, 29.0], "elements": "O O O O O Si Si O Si Si Si Si O O O O O O Si O O O Si O Si Si O Si Si O O O O O O Si O O O O Si O O O O Si Si Si O O O Si Si Si O O O O O O O Si O O O Si O O Si Si O O Hf Hf O Hf Hf O Hf O O O O O Hf O O O O Hf O O Hf Hf Hf Hf Hf O Hf O O Hf Hf O O O O O O O O Hf O O Hf O Hf O O O O O Hf O O Hf O O O O O Hf O O O O Hf O Hf O O O Hf O O O Ga Sn Sn Ga Ga O O O O O O O O O O Ga O Ga Ga", "tags": "111000101010110100111100010011000101110011101011010100111101110001110000212121122211121111122121111122212111222222222221211111122122211121121222111111111111111111111", "positions_angstrom": [[7.134, 0.796, 9.354], [1.297, 7.899, 9.862], [10.374, 1.265, 14.624], [3.056, 2.138, 5.4], [9.836, 2.84, 7.693], [6.588, 8.017, 8.65], [1.536, 6.219, 12.674], [6.633, 6.939, 7.446], [2.822, 8.241, 9.444], [5.746, 5.693, 6.958], [6.557, 7.158, 13.658], [9.728, 3.36, 6.138], [8.971, 9.962, 10.682], [8.739, 3.371, 17.612], [7.892, 8.933, 8.495], [2.453, 2.031, 11.657], [4.562, 0.267, 6.567], [6.863, 2.815, 7.633], [9.162, 6.38, 12.287], [10.4, 2.771, 12.154], [4.117, 4.841, 18.478], [6.324, 7.488, 10.16], [1.737, 2.535, 6.234], [1.404, 1.349, 7.31], [3.181, 6.99, 6.813], [0.547, 6.439, 10.035], [0.522, 5.616, 8.642], [4.098, 9.515, 7.434], [0.033, 10.408, 13.782], [3.086, 2.154, 14.267], [2.936, 9.624, 8.586], [5.341, 8.984, 8.323], [10.031, 4.957, 6.264], [5.033, 2.104, 12.506], [1.696, 6.51, 6.412], [0.838, 1.69, 11.458], [3.887, 8.45, 10.66], [7.913, 7.381, 12.729], [3.284, 7.019, 8.448], [5.412, 4.876, 8.319], [3.481, 1.594, 12.811], [0.554, 1.607, 9.847], [8.715, 4.893, 12.645], [1.871, 3.975, 7.002], [5.333, 7.592, 12.65], [6.883, 3.196, 6.038], [5.394, 8.315, 11.21], [5.002, 0.857, 17.87], [3.531, 8.483, 6.311], [2.977, 3.898, 16.192], [0.426, 2.668, 5.278], [3.896, 2.723, 15.565], [5.512, 3.273, 8.433], [0.095, 1.511, 8.265], [9.561, 6.633, 10.701], [3.679, 7.501, 17.769], [1.436, 5.645, 11.15], [6.348, 5.674, 14.2], [6.562, 4.777, 5.909], [4.02, 9.988, 18.227], [7.451, 1.34, 12.48], [8.388, 10.278, 9.217], [9.449, 0.382, 8.168], [4.343, 6.039, 6.233], [8.344, 2.953, 5.43], [5.722, 5.381, 18.481], [5.44, 2.88, 9.985], [2.12, 5.119, 13.661], [0.892, 5.282, 7.104], [4.426, 1.811, 6.191], [4.299, 2.592, 7.614], [5.72, 2.302, 5.343], [7.406, 1.776, 23.292], [0.214, 2.843, 19.513], [2.153, 0.632, 23.711], [0.422, 8.38, 19.567], [3.906, 1.783, 23.292], [0.812, 1.804, 17.615], [9.823, 2.112, 16.313], [2.15, 5.886, 23.719], [0.403, 3.036, 21.713], [9.153, 8.326, 23.661], [4.149, 1.457, 16.542], [0.584, 4.482, 18.12], [7.48, 3.151, 19.354], [5.658, 0.632, 23.715], [5.698, 4.094, 20.093], [1.114, 9.443, 14.576], [1.526, 1.473, 20.033], [6.92, 4.712, 15.838], [8.537, 5.742, 16.235], [0.401, 5.561, 21.905], [3.901, 7.036, 23.289], [2.183, 0.544, 18.528], [9.154, 9.694, 22.183], [7.416, 7.591, 19.713], [7.841, 0.009, 18.439], [9.204, 4.208, 20.061], [5.588, 8.326, 16.636], [5.457, 6.781, 19.53], [9.151, 5.884, 23.722], [0.402, 1.779, 23.292], [5.655, 9.697, 22.186], [6.352, 1.437, 18.779], [5.653, 5.888, 23.719], [1.176, 9.198, 17.759], [6.457, 8.202, 14.907], [2.191, 4.13, 20.012], [7.406, 0.311, 21.894], [5.653, 3.074, 23.666], [9.154, 3.071, 23.675], [2.152, 9.7, 22.183], [2.15, 8.327, 23.655], [0.402, 8.287, 21.702], [7.404, 7.033, 23.291], [0.402, 0.314, 21.896], [9.153, 4.443, 22.2], [7.413, 3.034, 21.713], [5.649, 8.328, 23.661], [5.798, 9.26, 20.078], [3.904, 8.288, 21.703], [9.53, 7.004, 19.153], [9.268, 5.362, 17.986], [1.915, 6.99, 19.604], [6.164, 9.771, 11.521], [4.025, 8.375, 19.602], [0.704, 0.268, 12.311], [7.408, 8.283, 21.705], [3.902, 5.56, 21.906], [0.029, 3.849, 15.18], [3.907, 0.314, 21.899], [5.653, 4.448, 22.197], [2.155, 3.074, 23.667], [5.423, 3.147, 15.05], [7.413, 5.614, 18.965], [1.567, 6.362, 16.499], [0.401, 7.035, 23.289], [7.295, 8.444, 17.956], [2.303, 5.545, 18.35], [9.152, 0.627, 23.713], [9.028, 9.38, 19.909], [7.405, 5.56, 21.905], [2.15, 4.447, 22.195], [3.905, 3.036, 21.71], [6.274, 3.942, 17.671], [3.711, 10.485, 12.847], [3.932, 3.354, 19.79], [6.132, 1.325, 10.92], [2.833, 9.027, 13.731], [6.554, 2.356, 13.778], [1.592, 4.805, 15.337], [9.106, 9.678, 13.63], [0.033, 6.714, 13.125], [3.633, 8.622, 15.501], [3.886, 1.764, 18.898], [2.219, 9.51, 20.066], [5.836, 6.245, 16.966], [6.082, 10.348, 17.028], [8.826, 0.514, 16.901], [2.503, 7.504, 12.653], [8.905, 1.629, 19.507], [9.599, 3.583, 13.553], [8.016, 3.093, 14.67], [2.249, 8.114, 16.672], [8.067, 9.972, 12.223]]}, "structure_after_r2SCAN": {"cell_angstrom": [10.5, 10.5, 29.0], "elements": "O O O O O Si Si O Si Si Si Si O O O O O O Si O O O Si O Si Si O Si Si O O O O O O Si O O O O Si O O O O Si Si Si O O O Si Si Si O O O O O O O Si O O O Si O O Si Si O O Hf Hf O Hf Hf O Hf O O O O O Hf O O O O Hf O O Hf Hf Hf Hf Hf O Hf O O Hf Hf O O O O O O O O Hf O O Hf O Hf O O O O O Hf O O Hf O O O O O Hf O O O O Hf O Hf O O O Hf O O O Ga Sn Sn Ga Ga O O O O O O O O O O Ga O Ga Ga", "tags": "111000101010110100111100010011000101110011101011010100111101110001110000212121122211121111122121111122212111222222222221211111122122211121121222111111111111111111111", "positions_angstrom": [[7.111, 0.776, 9.329], [1.295, 7.876, 9.886], [10.272, 1.181, 14.527], [3.056, 2.138, 5.4], [9.836, 2.84, 7.693], [6.588, 8.017, 8.65], [1.531, 6.093, 12.672], [6.633, 6.939, 7.446], [2.812, 8.234, 9.445], [5.746, 5.693, 6.958], [6.532, 7.007, 13.623], [9.728, 3.36, 6.138], [8.964, 9.966, 10.664], [8.669, 3.167, 17.529], [7.892, 8.933, 8.495], [2.452, 1.906, 11.636], [4.562, 0.267, 6.567], [6.863, 2.815, 7.633], [9.162, 6.265, 12.294], [10.417, 2.703, 12.134], [4.093, 4.606, 18.474], [6.31, 7.449, 10.14], [1.737, 2.535, 6.234], [1.404, 1.349, 7.31], [3.181, 6.99, 6.813], [0.549, 6.411, 10.045], [0.522, 5.616, 8.642], [4.098, 9.515, 7.434], [-0.029, 10.315, 13.706], [3.03, 2.034, 14.262], [2.936, 9.624, 8.586], [5.341, 8.984, 8.323], [10.031, 4.957, 6.264], [4.988, 1.999, 12.489], [1.696, 6.51, 6.412], [0.832, 1.613, 11.435], [3.868, 8.425, 10.672], [7.904, 7.241, 12.737], [3.284, 7.019, 8.448], [5.412, 4.876, 8.319], [3.448, 1.478, 12.812], [0.563, 1.584, 9.83], [8.732, 4.771, 12.643], [1.871, 3.975, 7.002], [5.328, 7.48, 12.612], [6.883, 3.196, 6.038], [5.379, 8.252, 11.203], [4.973, 0.635, 17.811], [3.531, 8.483, 6.311], [2.932, 3.744, 16.201], [0.426, 2.668, 5.278], [3.864, 2.58, 15.556], [5.512, 3.273, 8.433], [0.095, 1.511, 8.265], [9.563, 6.565, 10.717], [3.633, 7.243, 17.73], [1.441, 5.58, 11.128], [6.323, 5.515, 14.143], [6.562, 4.777, 5.909], [4.005, 9.736, 18.142], [7.434, 1.315, 12.417], [8.385, 10.277, 9.203], [9.449, 0.382, 8.168], [4.343, 6.039, 6.233], [8.344, 2.953, 5.43], [5.689, 5.152, 18.414], [5.449, 2.864, 9.987], [2.087, 4.955, 13.636], [0.892, 5.282, 7.104], [4.426, 1.811, 6.191], [4.299, 2.592, 7.614], [5.72, 2.302, 5.343], [7.368, 1.489, 23.239], [0.186, 2.57, 19.475], [2.115, 0.346, 23.658], [0.382, 8.115, 19.518], [3.868, 1.496, 23.238], [0.782, 1.543, 17.571], [9.789, 1.919, 16.292], [2.112, 5.599, 23.666], [0.365, 2.749, 21.66], [9.115, 8.039, 23.607], [4.16, 1.295, 16.491], [0.551, 4.197, 18.067], [7.435, 2.922, 19.283], [5.62, 0.346, 23.661], [5.671, 3.817, 20.056], [1.053, 9.377, 14.513], [1.492, 1.189, 19.995], [6.888, 4.55, 15.79], [8.501, 5.564, 16.202], [0.363, 5.275, 21.851], [3.863, 6.749, 23.236], [2.146, 0.283, 18.485], [9.116, 9.407, 22.129], [7.387, 7.347, 19.647], [7.816, -0.219, 18.353], [9.175, 3.951, 20.003], [5.532, 8.12, 16.609], [5.436, 6.539, 19.476], [9.113, 5.597, 23.669], [0.365, 1.492, 23.239], [5.617, 9.41, 22.133], [6.323, 1.205, 18.724], [5.615, 5.602, 23.665], [1.126, 8.955, 17.718], [6.4, 8.025, 14.889], [2.159, 3.852, 19.958], [7.368, 0.024, 21.841], [5.615, 2.788, 23.613], [9.116, 2.784, 23.621], [2.114, 9.413, 22.13], [2.112, 8.04, 23.602], [0.364, 8.001, 21.649], [7.366, 6.746, 23.238], [0.364, 0.028, 21.843], [9.115, 4.156, 22.146], [7.375, 2.747, 21.66], [5.612, 8.042, 23.608], [5.756, 9.012, 20.024], [3.866, 8.001, 21.65], [9.473, 6.758, 19.108], [9.26, 5.133, 17.926], [1.823, 6.702, 19.514], [6.149, 9.708, 11.519], [3.999, 8.122, 19.555], [0.666, 0.178, 12.253], [7.37, 7.996, 21.651], [3.864, 5.274, 21.853], [-0.021, 3.688, 15.186], [3.869, 0.027, 21.845], [5.615, 4.162, 22.143], [2.117, 2.787, 23.613], [5.361, 3.031, 15.008], [7.382, 5.363, 18.892], [1.475, 6.148, 16.48], [0.364, 6.748, 23.235], [7.247, 8.221, 17.901], [2.269, 5.262, 18.277], [9.114, 0.341, 23.659], [8.99, 9.135, 19.849], [7.367, 5.273, 21.852], [2.112, 4.16, 22.142], [3.867, 2.749, 21.656], [6.215, 3.716, 17.604], [3.695, 10.372, 12.882], [3.907, 3.095, 19.743], [6.099, 1.273, 10.886], [2.781, 8.918, 13.731], [6.503, 2.279, 13.727], [1.542, 4.623, 15.3], [9.052, 9.572, 13.564], [0.036, 6.602, 13.128], [3.556, 8.442, 15.486], [3.849, 1.501, 18.855], [2.195, 9.229, 20.01], [5.784, 6.034, 16.914], [6.058, 10.142, 16.964], [8.786, 0.304, 16.809], [2.52, 7.361, 12.687], [8.88, 1.395, 19.409], [9.569, 3.428, 13.549], [7.962, 2.964, 14.633], [2.21, 7.866, 16.662], [8.022, 9.941, 12.176]]}, "run_times": ["melt and quench of 2 cells with the learned potential PET-MAD, 64 runs (165 atoms): 4,170 to 7,216 s each on 4 vCPUs (AMD EPYC).", "r²SCAN relaxation, 128 runs (165 atoms): 129 to 1,462 s each on 16 vCPUs (AMD EPYC, Intel Xeon).", "HSE06 single point, 4 runs (165 atoms): 573 to 1,313 s each on 16 vCPUs (AMD EPYC, Intel Xeon)."]}